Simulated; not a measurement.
{"formula": "Mg3IrH5", "space_group": "C2", "property": "effective masses", "method": {"name": "r²SCAN without spin–orbit coupling or phonons, as the bare bands' conductivity masses, averaged over each edge's carriers at 300 K", "program": "The DFT code and BoltzTraP2 26.3.1"}, "notes": ["A carrier's mass is the harmonic mean over directions.", "The distance to the next band is the least at one k-point, among the states within 0.1 eV of the edge.", "Spin–orbit coupling on its heavy atoms can change the masses markedly.", "Coordinates of k are in the reciprocal axes of the conventional cell."], "caution": "Some of these results are doubtful; see the notes after them.", "structure": {"cell": {"a": 8.374, "b": 4.827, "c": 5.434, "beta": 116.61}, "sites": [["Mg", "2a", 0, 0, 0], ["Mg", "4c", 0.1403, 0.5262, 0.3845], ["Ir", "2b", 0, 0.0449, 0.5], ["H", "2a", 0, 0.5819, 0], ["H", "4c", 0.1316, 0.279, 0.7232], ["H", "4c", 0.1356, 0.8082, 0.7123]], "relaxed_in": "r²SCAN", "starting_structure": "a calculated one from the Alexandria database"}, "values": {"electron_mass_mₑ": 0.54, "electron_masses_by_direction_mₑ": {"at 2° from the normal to the bc plane": 0.37, "along b": 0.58, "at 2° from c": 0.83}, "electron_density_of_states_mass_mₑ": 0.99, "effective_density_of_conduction_states_at_300_K_per_cm3": 2.5e+19, "conduction_bottom_at": "zone-boundary point k = (1, 0, −0.5)", "distance_to_the_next_conduction_band_eV": 1.24, "hole_mass_mₑ": 0.32, "hole_masses_by_direction_mₑ": {"at 4° from a": 0.15, "along b": 0.42, "at 4° from the normal to the ab plane": 2.2}, "hole_density_of_states_mass_mₑ": 0.54, "effective_density_of_valence_states_at_300_K_per_cm3": 9.9e+18, "valence_top_at": "Γ", "distance_to_the_next_valence_band_eV": "over 3"}, "ground_state": {"method": "r²SCAN", "program": "dft", "energy_above_hull_meV_per_atom": 16, "magnetic_order": "none"}, "notes_on_the_results": {"notes": ["Holes, whose edge lies at Γ: 0.15 mₑ at 4° from a, 0.42 along b and 2.24 at 4° from the normal to the ab plane, with a harmonic mean of 0.32. Their density-of-states mass, with all bands and valleys, is 0.54 mₑ. At the edge's own wavevector, the next band lies 3.91 eV lower. Among the states within 0.1 eV of the edge, that vertical distance falls to about 3.81 eV.", "The gap of these bands, 0.12 eV, is well under HSE06's with spin–orbit coupling, 0.45, so a light band's mass is probably too light.", "The remaining notes are on the crystal's structure and ground state.", "In r²SCAN, a gap as narrow as this crystal's is often half the real one, or less."], "on_the_method": {"known_error": "These bands' gap is far from HSE06's, which our tests don't cover, and a light band's mass can then be off by a factor of two or more."}}, "run_times": {"this_property": ["r²SCAN single point with band energies (9 atoms, 245 k-points, bands at 160 k-points): 12 s on 4 vCPUs (AMD EPYC).", "r²SCAN single point with band energies, 4 runs (9 atoms, 245 k-points): from 8 s (bands at 263 k-points) to 12 s (bands at 320 k-points) on 16 vCPUs (Intel Xeon), summing to 40 s.", "BoltzTraP2, band interpolation and Boltzmann transport (9 atoms, 2 bands, 679 irreducible k-points): 10 s on 4 vCPUs (AMD EPYC).", "Together these used 12 vCPU-minutes."]}}